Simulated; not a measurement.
{"formula": "Ag5TeS6", "space_group": "C2/m", "property": "optical response and colour of a metal", "method": {"name": "r²SCAN", "program": "dft", "known_error": "In our tests on 21 metals, its reflectance near 633 nm missed the measured one by 4 percentage points in the median, but by 19 to 28 in copper, TiN and AuAl₂, and in an earlier test by 38 in VN."}, "notes": ["The spectrum is that of independent particles, without local fields or spin–orbit coupling. The free electrons' damping isn't calculated, but taken as 0.1 eV. The transitions between bands are smeared by 0.1 eV, and their lifetimes, which would smooth peaks and dips, are left out.", "A reflectance is a flat surface's at normal incidence, and the colour is that of its mirror reflection in daylight. They and ε are means over polarisations. The film is free-standing and has that mean ε, and the sunlight is AM1.5G. The sphere is far smaller than the wavelength, and a value for a range is a mean over photon energy. The dip is the lowest clear local minimum from 390 to 750 nm, and its place is only rough.", "r²SCAN puts the filled d bands of Ag too high, so any transitions from them begin too low, in a true metal by some tenths of an eV.", "The lowest plasmon is taken as the first energy at which ε₁ rises through zero with an ε₂ under 2, or under 5 if that zero is sharp. The strongest peak of energy loss can lie far higher. Over 8 eV ε₁ often grazes zero, so the plasmon can be many eV wide, and another zero could have counted. Its energy hasn't been tested against measurement."], "structure": {"cell": {"a": 6.673, "b": 11.27, "c": 6.605, "beta": 110.75}, "sites": [["Ag", "2a", 0, 0, 0], ["Ag", "4g", 0, 0.341, 0], ["Ag", "4h", 0, 0.1709, 0.5], ["Te", "2d", 0, 0.5, 0.5], ["S", "4i", 0.2353, 0, 0.7203], ["S", "8j", 0.2278, 0.3348, 0.7645]], "relaxed_in": "r²SCAN", "starting_structure": "a calculated one from the Alexandria database"}, "values": {"unscreened_plasma_energy_of_free_electrons_eV": 3.24, "least_unscreened_plasma_energy_over_polarisations_eV": 2.75, "polarisation_of_plasmon_and_onset": "in the direction in which the crystal conducts best", "lowest_plasmon_eV": 17.22, "interband_onset_eV": null, "reflectance_percent": {"450 nm": 41, "550 nm": 40, "633 nm": 37, "650 nm": 37}, "permittivity_at_633_nm": {"ε1": 6.1, "ε2": 11}, "dip_in_reflectance": {"wavelength_nm": 720, "reflectance_percent": 32}, "interband_ε2": {"0.5 eV": 70, "0.75 eV": 29, "1 eV": 16, "1.25 eV": 8.6, "1.5 eV": 5.9, "2 eV": 11, "3 eV": 11, "5 eV": 6.1}, "colour_CIELAB": {"L*": 69, "a*": -3, "b*": -1, "C*": 3}, "sunlight_absorbed_by_an_opaque_piece_percent": 50, "daylight_through_a_10_nm_film_percent": 35, "width_of_hyperbolic_range_eV": 0.0, "absorption_of_a_small_sphere_in_water_um2_per_um3": {"400 to 700 nm": 17, "700 to 1350 nm": 12}, "mean_interband_ε2_from_800_to_2500_nm": 21}, "ground_state": {"method": "r²SCAN", "program": "dft", "energy_above_hull_meV_per_atom": 60, "magnetic_order": "none"}, "notes_on_the_results": {"notes": ["The free electrons' plasma energy is 3.24 eV (3.6 at 51° from a, 3.4 along b and 2.8 at 31° from c). The plasmon is given for light polarised in the direction in which the crystal conducts best. That polarisation's ε₁ first rises through zero at 1.68 eV, but with an ε₂ of 5.5 that is too damped to count as a plasmon. The lowest zero that is sharp, or has little loss, is the plasmon at 17.22 eV.", "Up to 8 eV, the mean ε₂ of the transitions between bands has a local peak of 13 at 2.3 eV. For light polarised in the direction in which the crystal conducts best, the ε₂ of the transitions between bands is already over 1 at 0.3 eV, the lowest energy that is looked at, so no onset is given. A clear window, in which it stays under 1 just above the plasmon, is looked for only where the plasmon lies under 5 eV.", "At 633 nm, depending on the polarisation, the reflectance runs from 34 to 43%, a contrast of 9 points.", "Between 0.5 and 5 eV, a small sphere of it in water absorbs with its most prominent peak at 1.55 eV, where its cross-section for each volume is 24 μm² per μm³ and ε is −3.3 + 5.0i for the polarisation that absorbs most. By 5 eV that cross-section has risen further, to 52. The sphere's plasmon needs ε₁ near −3.5 and a small ε₂.", "From 3.14 eV to 4.56 eV, ε₁ is negative for one polarisation and positive for another, and that is the widest of several such stretches. But to count as hyperbolic it has to be larger in size than ε₂ in both, and no such range is 0.05 eV wide. Within that stretch it comes nearest at 4.36 eV, where ε is −1.0 + 5.8i at 25° from c and 1.5 + 6.8i at 46° from a."]}, "run_times": {"this_property": ["r²SCAN single point with independent-particle optics (12 atoms, 256 k-points, 128-point k-mesh for the optics, 143 bands, k·p interpolation between the k-points): 69 s on 16 vCPUs (Intel Xeon)."]}}